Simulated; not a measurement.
{"formula": "LiGd2OsO6", "space_group": "P2_1/c", "property": "band gap", "method": {"name": "HSE06, without phonons or spin–orbit coupling", "program": "dft", "known_error": "In our one test on a magnet of a 4d or 5d metal HSE06's gap was about 2 eV wider than the measured one, and in 44 magnetic insulators of 3d metals it missed by 0.7 eV on average."}, "notes": ["Whether the gap is direct is judged in the zone of the magnetic cell, which is twice as large as the crystal's primitive cell and folds its bands.", "Excitations within a partly filled d shell can absorb light far below this gap.", "Spin–orbit coupling, which is left out, may change this gap.", "The remaining notes are on the crystal's structure and ground state.", "A non-collinear magnetic order, of which none was calculated, may be lower.", "The magnetic orders were compared without spin–orbit coupling, which is strong on Os, and can change which is lowest.", "r²SCAN can choose the wrong magnetic order, or give one to a crystal that really has none."], "caution": "The crystal's structure or ground state is in some doubt; see the notes after the results.", "values": {"band_gap_eV": 2.61, "gap_type": "direct", "least_direct_gap_eV": 2.61, "band_gap_with_spin_orbit_eV": null}, "structure": {"cell": {"a": 5.337, "b": 5.733, "c": 9.244, "beta": 124.49}, "sites": [["Li", "2a", 0, 0, 0], ["Gd", "4e", 0.2293, 0.0759, 0.7486], ["Os", "2d", 0.5, 0, 0.5], ["O", "4e", 0.1461, 0.182, 0.448], ["O", "4e", 0.2658, 0.708, 0.4409], ["O", "4e", 0.366, 0.0381, 0.2553]], "relaxed_in": "r²SCAN", "starting_structure": "a guess, made by putting other elements into another crystal's structure, and relaxing or resizing it with learned potentials"}, "ground_state": {"method": "r²SCAN", "program": "dft", "energy_above_hull_meV_per_atom": 0, "band_gap_eV": 1.37, "band_gap_with_spin_orbit_eV": 1.22, "magnetic_order": "antiferromagnetic"}, "notes_on_the_results": {"notes": ["HSE06 with spin–orbit coupling isn't set up here for magnets. The change that the coupling makes in r²SCAN would leave a gap of 2.46 eV, but what it does to this partly filled shell there needn't hold in HSE06.", "The remaining notes are on the crystal's structure and ground state.", "In rougher runs, whose k-points may differ, another magnetic order lies only 2.3 meV per Gd or Os atom above the one that is given, and has a gap in r²SCAN that is about 0.3 eV narrower.", "The ground state's band edges weren't searched for again with spin–orbit coupling, so its gap with that may be too wide."]}, "run_times": {"this_property": ["HSE06 single point with band energies (40 atoms, 16 k-points, bands at 5 k-points, spin-polarised): 2.1 min on 32 vCPUs (Intel Xeon)."]}}